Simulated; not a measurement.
{"formula": "La6TeO12", "space_group": "R-3", "property": "elastic stiffness", "method": {"name": "r²SCAN, from the stresses under strains of about 1% with the atoms relaxed, at 0 K", "program": "dft", "known_error": "In our tests of r²SCAN on semiconductors and insulators without moments, the bulk modulus was typically 6% from the measured one (167 crystals), and the shear modulus 4%, mostly too high (57)."}, "notes": ["The constants are the independent ones, in Voigt's notation, with x along a and y in the plane of a and b.", "The first three moduli are a polycrystal's, as Hill's means of Reuss's and Voigt's bounds, and they give the sound speeds and the Debye temperature. The hydrostatic bulk modulus is a single crystal's, in the limit of zero pressure. The minimum conductivity is Cahill's estimate of what vibrations alone would carry in the same solid fully disordered, at high temperature, and isn't the crystal's.", "An elastically stable crystal can still have unstable vibrations.", "The values leave out spin–orbit coupling.", "The remaining notes are on the crystal's structure and ground state.", "The gap in r²SCAN is typically 20 to 30% too narrow, by our tests."], "structure": {"cell": {"a": 10.354, "c": 9.928}, "sites": [["La", "18f", 0.0462, 0.2537, 0.649], ["Te", "3a", 0, 0, 0], ["O", "18f", 0.0364, 0.2278, 0.4049], ["O", "18f", 0.0415, 0.176, 0.8932]], "relaxed_in": "r²SCAN", "starting_structure": "a calculated one from the Open Quantum Materials Database"}, "values": {"bulk_modulus_GPa": 129, "shear_modulus_GPa": 54.4, "young_modulus_GPa": 143, "poisson_ratio": 0.32, "elastically_stable": true, "elastic_constants_GPa": {"C11": 202, "C12": 101, "C13": 85.7, "C33": 216, "C44": 54.0, "C14": -0.1, "C15": -3.7}, "density_g_per_cm3": 6.23, "hydrostatic_bulk_modulus_GPa": 129, "bulk_modulus_bounds_GPa": [129, 129], "shear_modulus_bounds_GPa": [54.1, 54.8], "universal_anisotropy_index": 0.07, "bulk_over_shear_modulus": 2.38, "young_moduli_along_x_y_z_GPa": [140, 140, 168], "linear_compressibilities_along_x_y_z_per_TPa": [2.57, 2.57, 2.59], "longitudinal_sound_speed_km_per_s": 5.69, "transverse_sound_speed_km_per_s": 2.96, "mean_sound_speed_km_per_s": 3.31, "debye_temperature_K": 389, "minimum_lattice_thermal_conductivity_W_per_m_K": 1.0}, "ground_state": {"method": "r²SCAN", "program": "dft", "energy_above_hull_meV_per_atom": 0, "magnetic_order": "none"}, "run_times": {"this_property": ["r²SCAN relaxation in a fixed cell for the elastic constants, 5 runs (19 atoms, 81 k-points): from 9 s (1 step) to 28 s (4 steps) on 16 vCPUs (AMD EPYC), summing to 1.8 min."]}}